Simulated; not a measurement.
{"formula": "La2Ir2Ga", "space_group": "C2/c", "property": "relaxed structure and formation energy", "method": {"name": "r²SCAN", "program": "our DFT code", "known_error": "On alloys and other crystals with few anions or none in our tests, it missed measured formation enthalpies by 0.05 eV per atom and volumes by 1.5% on average. Its competing phases and elements may have used one too. Put on one zero, their energies agreed within 0.13 meV per atom in nine of ten, but about one magnetic run in fifty ended in another state."}, "notes": ["A learned potential took the relaxation's first steps, and DFT finished it. No distortion of lower symmetry was looked for, except any that an order of spins or orbitals brings, so the crystal may be unstable against one.", "The values with spin–orbit coupling rest on a further run, with no atom moved. All the others leave it out. In our tests on six compounds, our DFT code and VASP differed by 0.01 eV per atom on average in the coupling's effect on the formation energy.", "The hull is built from a list of measured and predicted phases of these elements, in the same method. Most of those were relaxed by a learned potential and then loosely by DFT, which in a few left the potential's cell as it was.", "In our tests the cohesive energies of 22 transition metals missed by 0.4 eV per atom on average, and a compound carries its elements' errors in proportion.", "The states at the Fermi level are averaged over about 0.1 eV.", "The formation energy is relative to double hcp La, fcc Ir and α-Ga.", "Our list of phases has no other structure of this formula, so none was compared."], "structure": {"cell": {"a": 10.14, "b": 5.698, "c": 7.921, "beta": 103.93}, "sites": [["La", "8f", 0.146, 0.152, 0.1472], ["Ir", "8f", 0.1331, 0.3624, 0.5064], ["Ga", "4e", 0, 0.6277, 0.25]], "relaxed_in": "r²SCAN", "before_relaxation": {"source": "a calculated one from the Alexandria database", "space_group": "C2/c", "cell": {"a": 10.203, "b": 5.706, "c": 7.97, "beta": 104.03}, "sites": [["La", "8f", 0.1459, 0.1506, 0.1473], ["Ir", "8f", 0.1336, 0.3615, 0.507], ["Ga", "4e", 0, 0.629, 0.25]]}}, "values": {"formation_energy_eV_per_atom": -0.853, "energy_above_hull_meV_per_atom": 0, "cohesive_energy_eV_per_atom": 5.84, "band_gap_eV": 0.0, "states_at_fermi_level_per_eV_per_atom": 0.44, "unenhanced_sommerfeld_coefficient_mJ_per_K2_per_mol_of_atoms": 1.03, "density_g_per_cm3": 10.95, "volume_Å3_per_atom": 22.21, "magnetic_order": "none", "formation_energy_with_spin_orbit_eV_per_atom": -0.839, "band_gap_with_spin_orbit_eV": 0.0, "states_at_fermi_level_with_spin_orbit_per_eV_per_atom": 0.38, "dimensions_of_bonding": 3, "is_polar": false, "nearest_neighbours_Å": {"Ir–Ga": 2.61, "La–Ir": 2.97}, "neighbours": {"La": "6 Ir at 2.97 to 3.25 Å, 4 Ga at 3.28 to 3.52 Å and 5 La at 3.67 to 3.73 Å", "Ir": "2 Ga at 2.61 and 2.63 Å, 2 Ir at 2.72 and 3.10 Å and 6 La at 2.97 to 3.25 Å", "Ga": "4 Ir (2 at 2.61 and 2 at 2.63 Å) and 8 La at 3.28 to 3.52 Å [distorted icosahedron]"}, "lowest_mixture_of_other_formulas": [{"formula": "LaIrGa", "space_group": "Pnma", "share_of_atoms": 0.6, "formation_energy_eV_per_atom": -0.853, "structure_is_by_analogy": true}, {"formula": "LaIr", "space_group": "P6_3/mmc", "share_of_atoms": 0.4, "formation_energy_eV_per_atom": -0.8, "structure_is_from": "Alexandria"}], "energy_above_that_mixture_meV_per_atom": -21}, "notes_on_the_results": {"notes": ["The relaxed crystal is itself among the listed phases, one from Alexandria.", "No lower state came from starting with parallel spins."]}, "run_times": {"relaxation_and_ground_state": ["The learned potential PET-MAD, first guess at the structure, which DFT may not use (10 atoms): 15 s on 4 vCPUs (AMD EPYC).", "Our DFT code, r²SCAN single point, 2 runs (10 atoms): 16 s (144 k-points, light settings) and 20 s (48 k-points, spin-polarised) on 4 vCPUs (AMD EPYC).", "Our DFT code, r²SCAN single point, 3 runs (10 atoms): from 10 s (144 k-points, spin-polarised, light settings) to 13 s (400 k-points) on 16 vCPUs (AMD EPYC), summing to 34 s.", "Our DFT code, r²SCAN relaxation (10 atoms, 192 k-points, 8 steps): 25 s on 16 vCPUs (AMD EPYC).", "Our DFT code, r²SCAN single point with band energies (10 atoms, 200 k-points, bands at 297 k-points): 31 s on 16 vCPUs (AMD EPYC).", "Our DFT code, r²SCAN single point with density of states (10 atoms, 90 k-points, 720-point k-mesh for the density of states): 16 s on 16 vCPUs (AMD EPYC).", "Our DFT code, r²SCAN+SOC single point with density of states (10 atoms, 90 k-points, 720-point k-mesh for the density of states): 66 s on 16 vCPUs (AMD EPYC).", "Together these used 49 vCPU-minutes."]}}